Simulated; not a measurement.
{"material": "amorphous SiO₂/largely crystalline HfO₂ with an oxide layer of 75% Lu and 25% Ga", "family": "dipole layers between amorphous silica and largely crystalline hafnia", "design": {"dopant": "Ga", "codopant": "Lu", "share": 75}, "added_cations_1e14_per_cm2": {"Ga": 1.81, "Lu": 5.44}, "method": "Learned potentials made this structure. NEP89 quenched the two films, and PET-MAD relaxed them, and then, with every mass set to 25 u, melted the middle of the stack at 5000 K, held it at 3200 K for 4.5 ps, cooled it to 1400 K in 9 ps and then to 100 K, and relaxed it. r²SCAN at 500 eV (PAW, Γ point, dipole correction) then relaxed it for up to 12 steps, towards 0.12 eV/Å. Atoms tagged 0 stayed where the potentials put them, and those tagged 2 moved as one body. The undoped stacks' and crystalline oxides' values were calculated beforehand in the DFT code, with the same PAW files. A threshold shift is the vacuum step of a blank, which is the same stack with a layer of HfO₂, less this stack's.", "check_against_measurements": "This method missed its check: for six elements, differences between mean shifts were 0.32 V off, where 0.25 was allowed and predicting no change gives 0.44. That supports a large change's direction, and not its size. The other quantities are unchecked. No measured shift was compared for Ga. No measured shift was compared for Lu.", "limits": "There is no silicon channel, gate metal or fixed charge, and the layer was put at the interface by hand. The potentials have no explicit long-range electrostatics. PET-MAD's energies favour large dipoles more than r²SCAN's do, so it probably exaggerates differences between layers. The slab's free faces can set its gap. The melt's height is fixed by an assumed volume for each oxide, which the added thickness mostly repeats.", "note": "This is one small glass. Its step scatters from glass to glass by 0.6 to 1.2 V, depending on the layer, so only the mean of many is a prediction. A state's shares are as the DFT code divides it among the atoms, and another division would give other shares.", "zero_of_the_shifts": "The blank only adds HfO₂ to HfO₂, which should shift nothing, yet its vacuum step lies 0.26 ± 0.05 V from that of the stack with no layer, for an unknown cause. So the zero of these shifts is unsure by about that much, and those from the blank were mostly more negative than the measured ones. This layer's mean shift is negative from the blank and positive from the stack with no layer, so the calculation doesn't show which way it moves a threshold.", "threshold_shift_of_all_cells_V": {"mean": -0.138, "standard_error": 0.07, "cells": 128, "mean_from_the_stack_with_no_layer": 0.127}, "r2SCAN": {"vacuum_step_hafnia_less_silica_eV": -1.161, "slab_gap_eV": 3.858, "highest_filled_state_shares": {"O": 0.96, "Si": 0.0, "Hf": 0.04, "Ga": 0.0, "Lu": 0.0}, "lowest_empty_state_shares": {"O": 0.59, "Si": 0.04, "Hf": 0.18, "Ga": 0.04, "Lu": 0.15}, "threshold_shift_V": -0.52, "largest_force_left_eV_per_angstrom": 0.118, "dopants": {"Ga": {"effective_coordination_number": 4.33, "oxygen_bond_angstrom": 1.872, "share_of_its_oxygens_on_Si": 0.89, "share_of_its_oxygens_on_Hf": 0.33}, "Lu": {"effective_coordination_number": 4.95, "oxygen_bond_angstrom": 2.201, "share_of_its_oxygens_on_Si": 0.52, "share_of_its_oxygens_on_Hf": 0.56}}, "Si_O_Si_bridges": 38, "oxygens_on_one_Si": 20, "O_O_bonds": 0}, "structure_from_the_learned_potentials": {"cell_angstrom": [10.5, 10.5, 29.0], "elements": "O O Si O O Si O Si Si O O O Si O O O O O O O O O O Si O O O O O Si Si O Si Si O O O O Si O O O O Si Si O Si Si Si O O Si Si O Si O O O Si O O O Si O Si O O Si O O O Si O O Hf O O O Hf O Hf O O O O O O Hf O O Hf O O O O O Hf O Hf O Hf O Hf O Hf Hf O Hf Hf Hf O Hf O O Hf O O Hf O Hf O Hf O O O O O O O O Hf Hf O Hf O O O O Hf O Hf O O O Ga O O O O O O Ga Lu O Lu O Lu O O Lu Lu O O Lu", "tags": "10111001000001111011110001100110010111100010001010000010110100100001101012122121121112211211112112221122221222212121212211221221111211122221121211111111111111111111", "positions_angstrom": [[6.608, 6.769, 10.911], [4.267, 9.809, 8.738], [2.498, 1.302, 11.633], [2.789, 6.459, 14.086], [2.679, 1.097, 10.046], [1.011, 0.326, 6.691], [6.202, 9.382, 6.818], [7.891, 9.503, 13.083], [4.406, 6.244, 7.159], [1.91, 1.123, 5.589], [3.037, 5.492, 7.55], [6.726, 3.792, 5.13], [10.164, 8.204, 6.578], [1.123, 6.436, 9.942], [8.927, 0.265, 13.361], [2.96, 9.031, 14.674], [8.813, 3.986, 10.966], [7.624, 4.59, 7.548], [2.294, 9.031, 10.242], [8.004, 8.884, 11.598], [3.422, 2.522, 12.114], [1.0, 1.393, 12.131], [8.337, 10.475, 7.808], [10.288, 6.881, 9.119], [7.386, 8.302, 8.857], [1.882, 4.013, 9.344], [0.914, 4.493, 14.656], [5.408, 3.419, 7.412], [9.9, 5.67, 8.114], [2.812, 8.817, 11.746], [7.723, 7.774, 10.399], [10.489, 1.35, 7.396], [3.357, 1.663, 6.116], [1.668, 5.059, 10.568], [8.288, 2.269, 6.476], [0.652, 4.551, 11.883], [2.946, 5.294, 11.555], [3.674, 4.184, 14.017], [1.946, 7.852, 14.13], [9.252, 4.658, 5.626], [2.946, 2.609, 7.397], [0.332, 9.541, 5.965], [6.44, 10.26, 13.251], [2.288, 4.052, 7.725], [7.985, 3.82, 6.158], [8.599, 2.178, 9.112], [7.809, 2.873, 10.333], [4.647, 9.438, 7.197], [2.781, 10.202, 9.231], [0.233, 6.815, 5.943], [1.908, 10.267, 7.915], [6.268, 4.406, 8.401], [8.918, 1.454, 7.714], [4.84, 5.424, 5.794], [1.512, 1.18, 16.523], [10.433, 8.205, 8.192], [4.161, 8.074, 12.073], [6.507, 3.741, 9.817], [7.622, 9.087, 7.471], [9.176, 7.063, 10.246], [4.16, 0.255, 6.344], [5.475, 5.844, 8.368], [9.51, 4.294, 12.388], [4.175, 7.852, 6.95], [10.364, 5.351, 6.581], [8.543, 8.26, 6.418], [1.026, 4.237, 6.724], [4.538, 3.1, 13.163], [5.828, 3.846, 12.604], [4.233, 2.712, 5.2], [7.323, 1.74, 11.322], [5.255, 3.833, 5.815], [5.733, 5.932, 18.077], [6.709, 0.739, 23.81], [6.614, 2.437, 19.786], [6.712, 4.239, 23.82], [1.458, 0.737, 23.81], [3.172, 10.412, 12.293], [2.754, 9.48, 23.441], [5.889, 9.25, 17.262], [6.816, 6.088, 19.816], [9.479, 2.487, 22.051], [5.574, 0.817, 20.05], [7.358, 1.057, 15.904], [0.885, 7.866, 15.329], [9.151, 7.739, 23.862], [6.757, 5.986, 21.858], [4.184, 4.51, 18.514], [8.962, 9.286, 17.794], [6.754, 9.489, 21.853], [4.724, 7.771, 18.277], [8.809, 3.984, 16.06], [0.154, 0.822, 20.208], [5.69, 7.679, 20.099], [6.758, 2.496, 21.856], [1.109, 2.497, 17.487], [1.382, 5.906, 19.643], [1.506, 5.983, 21.858], [2.756, 2.483, 23.444], [6.71, 7.74, 23.811], [9.622, 7.378, 17.883], [0.705, 1.58, 15.166], [8.005, 9.486, 23.436], [4.226, 9.482, 22.051], [0.092, 0.737, 22.336], [8.006, 2.485, 23.44], [3.83, 7.313, 16.498], [8.006, 5.986, 23.443], [2.755, 5.981, 23.446], [0.091, 7.736, 22.337], [3.899, 7.733, 23.868], [2.211, 8.81, 16.654], [3.904, 4.231, 23.87], [0.963, 10.346, 17.258], [5.34, 7.733, 22.34], [0.394, 7.615, 20.234], [4.228, 5.984, 22.057], [7.668, 9.394, 16.374], [1.458, 7.733, 23.813], [0.095, 4.236, 22.341], [0.246, 4.251, 20.225], [0.254, 4.058, 16.39], [9.15, 0.734, 23.862], [9.477, 9.487, 22.045], [6.168, 4.431, 15.74], [3.898, 0.728, 23.864], [1.508, 2.493, 21.857], [0.339, 5.496, 17.759], [3.1, 0.749, 16.328], [1.123, 7.892, 18.004], [4.397, 5.612, 15.426], [5.345, 4.236, 22.344], [5.75, 4.263, 20.162], [1.253, 2.46, 19.741], [3.311, 6.374, 19.103], [4.231, 2.486, 22.057], [1.504, 9.484, 21.854], [9.154, 4.234, 23.864], [5.34, 0.734, 22.338], [3.402, 4.487, 16.764], [7.195, 2.905, 16.686], [1.461, 4.236, 23.819], [3.33, 9.216, 18.442], [9.478, 5.986, 22.054], [2.059, 4.901, 13.31], [1.535, 8.257, 12.612], [8.58, 6.49, 19.266], [5.038, 1.85, 14.063], [7.95, 8.57, 14.415], [8.926, 5.5, 13.232], [5.41, 2.688, 18.035], [10.375, 1.412, 13.532], [7.214, 1.864, 13.323], [8.21, 7.214, 16.491], [1.314, 9.634, 19.589], [9.298, 2.911, 13.281], [5.102, 6.123, 12.084], [2.652, 1.078, 19.378], [8.029, 2.697, 18.484], [4.33, 0.67, 18.266], [4.504, 10.313, 14.01], [5.719, 6.465, 14.103], [2.679, 3.964, 19.616], [7.677, 5.981, 14.841]]}, "structure_after_r2SCAN": {"cell_angstrom": [10.5, 10.5, 29.0], "elements": "O O Si O O Si O Si Si O O O Si O O O O O O O O O O Si O O O O O Si Si O Si Si O O O O Si O O O O Si Si O Si Si Si O O Si Si O Si O O O Si O O O Si O Si O O Si O O O Si O O Hf O O O Hf O Hf O O O O O O Hf O O Hf O O O O O Hf O Hf O Hf O Hf O Hf Hf O Hf Hf Hf O Hf O O Hf O O Hf O Hf O Hf O O O O O O O O Hf Hf O Hf O O O O Hf O Hf O O O Ga O O O O O O Ga Lu O Lu O Lu O O Lu Lu O O Lu", "tags": "10111001000001111011110001100110010111100010001010000010110100100001101012122121121112211211112112221122221222212121212211221221111211122221121211111111111111111111", "positions_angstrom": [[6.633, 6.762, 10.892], [4.267, 9.809, 8.738], [2.555, 1.303, 11.611], [2.849, 6.408, 14.042], [2.724, 1.102, 10.026], [1.011, 0.326, 6.691], [6.202, 9.382, 6.818], [7.928, 9.491, 13.065], [4.406, 6.244, 7.159], [1.91, 1.123, 5.589], [3.037, 5.492, 7.55], [6.726, 3.792, 5.13], [10.164, 8.204, 6.578], [1.133, 6.437, 9.928], [8.975, 0.254, 13.319], [3.026, 8.956, 14.646], [8.822, 3.971, 10.947], [7.624, 4.59, 7.548], [2.301, 9.056, 10.256], [7.993, 8.916, 11.562], [3.494, 2.528, 12.034], [1.059, 1.419, 12.108], [8.337, 10.475, 7.808], [10.288, 6.881, 9.119], [7.386, 8.302, 8.857], [1.888, 4.006, 9.336], [0.972, 4.451, 14.643], [5.408, 3.419, 7.412], [9.9, 5.67, 8.114], [2.849, 8.838, 11.75], [7.734, 7.78, 10.389], [10.489, 1.35, 7.396], [3.357, 1.663, 6.116], [1.687, 5.06, 10.551], [8.288, 2.269, 6.476], [0.677, 4.53, 11.85], [2.97, 5.288, 11.526], [3.676, 4.111, 13.998], [1.998, 7.796, 14.094], [9.252, 4.658, 5.626], [2.946, 2.609, 7.397], [0.332, 9.541, 5.965], [6.481, 10.246, 13.295], [2.288, 4.052, 7.725], [7.985, 3.82, 6.158], [8.599, 2.178, 9.112], [7.8, 2.869, 10.326], [4.647, 9.438, 7.197], [2.786, 10.204, 9.226], [0.233, 6.815, 5.943], [1.908, 10.267, 7.915], [6.268, 4.406, 8.401], [8.918, 1.454, 7.714], [4.84, 5.424, 5.794], [1.688, 1.114, 16.451], [10.433, 8.205, 8.192], [4.192, 8.079, 12.045], [6.503, 3.736, 9.812], [7.622, 9.087, 7.471], [9.189, 7.072, 10.253], [4.16, 0.255, 6.344], [5.475, 5.844, 8.368], [9.55, 4.267, 12.35], [4.175, 7.852, 6.95], [10.364, 5.351, 6.581], [8.543, 8.26, 6.418], [1.026, 4.237, 6.724], [4.586, 3.111, 13.092], [5.844, 3.918, 12.56], [4.233, 2.712, 5.2], [7.307, 1.749, 11.328], [5.255, 3.833, 5.815], [5.882, 5.8, 18.039], [6.909, 0.572, 23.763], [6.781, 2.288, 19.746], [6.912, 4.072, 23.773], [1.658, 0.57, 23.764], [3.208, 10.425, 12.321], [2.953, 9.313, 23.395], [5.97, 9.16, 17.234], [6.97, 5.952, 19.772], [9.679, 2.32, 22.004], [5.755, 0.663, 19.988], [7.412, 0.977, 15.875], [0.945, 7.787, 15.298], [9.35, 7.572, 23.816], [6.957, 5.819, 21.812], [4.34, 4.376, 18.487], [9.096, 9.192, 17.682], [6.954, 9.322, 21.806], [4.846, 7.624, 18.253], [8.887, 3.898, 16.02], [0.357, 0.672, 20.163], [5.83, 7.52, 20.065], [6.958, 2.329, 21.81], [1.292, 2.409, 17.443], [1.52, 5.739, 19.599], [1.706, 5.816, 21.812], [2.956, 2.316, 23.397], [6.91, 7.573, 23.765], [9.732, 7.274, 17.793], [0.806, 1.535, 15.133], [8.205, 9.319, 23.39], [4.426, 9.315, 22.004], [0.292, 0.57, 22.29], [8.206, 2.318, 23.394], [3.936, 7.2, 16.468], [8.206, 5.819, 23.397], [2.954, 5.814, 23.399], [0.291, 7.569, 22.291], [4.099, 7.566, 23.822], [2.327, 8.67, 16.622], [4.104, 4.064, 23.824], [1.178, 10.276, 17.198], [5.54, 7.566, 22.294], [0.588, 7.452, 20.197], [4.428, 5.817, 22.011], [7.755, 9.279, 16.313], [1.657, 7.566, 23.767], [0.294, 4.069, 22.294], [0.408, 4.078, 20.169], [0.339, 3.937, 16.354], [9.35, 0.567, 23.815], [9.677, 9.32, 21.998], [6.242, 4.306, 15.666], [4.098, 0.561, 23.817], [1.708, 2.326, 21.81], [0.442, 5.383, 17.704], [3.29, 0.725, 16.202], [1.206, 7.808, 17.944], [4.452, 5.512, 15.382], [5.545, 4.069, 22.298], [5.919, 4.113, 20.122], [1.459, 2.301, 19.689], [3.442, 6.245, 19.042], [4.43, 2.319, 22.01], [1.704, 9.317, 21.808], [9.353, 4.067, 23.817], [5.539, 0.567, 22.292], [3.536, 4.378, 16.753], [7.276, 2.807, 16.656], [1.661, 4.069, 23.772], [3.461, 9.076, 18.406], [9.678, 5.819, 22.008], [2.09, 4.863, 13.276], [1.572, 8.256, 12.601], [8.704, 6.427, 19.209], [5.115, 1.867, 13.976], [8.044, 8.533, 14.366], [8.972, 5.472, 13.192], [5.554, 2.557, 18.0], [10.435, 1.384, 13.504], [7.278, 1.85, 13.329], [8.272, 7.12, 16.434], [1.503, 9.475, 19.55], [9.363, 2.885, 13.247], [5.129, 6.128, 12.079], [2.864, 0.95, 19.302], [8.169, 2.599, 18.432], [4.544, 0.497, 18.19], [4.539, 10.343, 14.094], [5.779, 6.417, 14.11], [2.844, 3.85, 19.604], [7.726, 5.834, 14.822]]}, "run_times": ["melt and quench of 2 cells with the learned potential PET-MAD, 64 runs (164 atoms): 2,304 to 6,166 s each on 4 vCPUs (AMD EPYC, Intel Xeon).", "r²SCAN relaxation, 128 runs (164 atoms): 111 to 1,505 s each on 16 vCPUs (AMD EPYC, Intel Xeon).", "HSE06 single point, 4 runs (164 atoms): 470 to 1,416 s each on 16 vCPUs (AMD EPYC, Intel Xeon)."]}